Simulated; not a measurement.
{"formula": "CoSe2", "space_group": "Pnnm", "property": "shifts of the vibrations at Γ with pressure", "method": {"name": "harmonic modes at Γ, from force constants by displacements in r²SCAN, in cells with 2% less and more volume, with the shape and atoms relaxed, in the same magnetic order", "program": "The DFT code, with our own scripts for the modes and their slopes", "known_error": "In our only test on a metal, Sb, the slope was nearly twice the measured one, while in 14 insulators without moments, half of 62 measured slopes, all under 10 cm⁻¹ per GPa, were met within 0.4."}, "notes": ["A Grüneisen parameter is −d ln ν/d ln V, and a slope is that times the frequency over the bulk modulus, both at zero pressure and 0 K.", "In our tests, two codes' Grüneisen parameters differed by up to 0.15 for lines above 170 cm⁻¹, and mostly by up to 0.4 for those from 90 to 150, and none under 90 was compared. For a line near 90 cm⁻¹ that pressure softens fast, they were −5.9 and −4.4.", "In our tests on 20 non-magnetic metals in r²SCAN, 1.5 times the k-points along each axis changed the highest line's Grüneisen parameter by 3% or less in 18, and by 10 and 14% in the other two.", "The k-points can move a metal's low modes far: in our tests a denser mesh raised one by half in one metal, and made a large imaginary one real in another.", "The remaining notes are on the crystal's structure and ground state.", "Without a U, r²SCAN can turn an insulating sulfide or selenide with moments into a metal, as r²SCAN did GaV₄S₈ in our tests, though most such metals had no gap in HSE06 either.", "r²SCAN can give a metal moments that are too large, or that the real one lacks, and can choose the wrong order."], "caution": "Some of these results are doubtful; see the notes after them.", "structure": {"cell": {"a": 4.859, "b": 5.875, "c": 3.659}, "sites": [["Co", "2a", 0, 0, 0], ["Se", "4g", 0.2055, 0.3749, 0]], "relaxed_in": "r²SCAN", "starting_structure": "a calculated one from the Materials Project"}, "values": {"highest_mode_slope_cm-1_per_GPa": 4.9, "highest_mode_gruneisen_parameter": 1.95, "least_gruneisen_parameter_of_modes_from_50_cm-1": 0.6, "modes": [{"frequency_cm-1": 116, "symmetry": "Au", "allowed_in": "neither Raman nor infrared", "gruneisen_parameter": 0.6, "slope_cm-1_per_GPa": 0.6, "kinetic_energy_and_motion": "Se 60%, Co 40%"}, {"frequency_cm-1": 145, "symmetry": "B2u", "allowed_in": "infrared", "gruneisen_parameter": 1.1, "slope_cm-1_per_GPa": 1.6, "kinetic_energy_and_motion": "Se 85%, Co 15%"}, {"frequency_cm-1": 146, "symmetry": "B3g", "allowed_in": "Raman", "gruneisen_parameter": 1.4, "slope_cm-1_per_GPa": 2.1, "kinetic_energy_and_motion": "Se 100%"}, {"frequency_cm-1": 157, "symmetry": "B2g", "allowed_in": "Raman", "gruneisen_parameter": 1.3, "slope_cm-1_per_GPa": 2.0, "kinetic_energy_and_motion": "Se 100%"}, {"frequency_cm-1": 180, "symmetry": "Ag", "allowed_in": "Raman", "gruneisen_parameter": 1.85, "slope_cm-1_per_GPa": 3.4, "kinetic_energy_and_motion": "Se 100%"}, {"frequency_cm-1": 184, "symmetry": "Ag", "allowed_in": "Raman", "gruneisen_parameter": 0.84, "slope_cm-1_per_GPa": 1.6, "kinetic_energy_and_motion": "Se 100%; stretches Se–Se"}, {"frequency_cm-1": 189, "symmetry": "B3u", "allowed_in": "infrared", "gruneisen_parameter": 0.89, "slope_cm-1_per_GPa": 1.7, "kinetic_energy_and_motion": "Se 92%"}, {"frequency_cm-1": 207, "symmetry": "B1g", "allowed_in": "Raman", "gruneisen_parameter": 1.91, "slope_cm-1_per_GPa": 4.0, "kinetic_energy_and_motion": "Se 100%"}, {"frequency_cm-1": 207, "symmetry": "B2u", "allowed_in": "infrared", "gruneisen_parameter": 1.72, "slope_cm-1_per_GPa": 3.6, "kinetic_energy_and_motion": "Co 86%; stretches Co–Se"}, {"frequency_cm-1": 207, "symmetry": "B3u", "allowed_in": "infrared", "gruneisen_parameter": 1.88, "slope_cm-1_per_GPa": 4.0, "kinetic_energy_and_motion": "Co 94%; stretches Co–Se"}, {"frequency_cm-1": 221, "symmetry": "Au", "allowed_in": "neither Raman nor infrared", "gruneisen_parameter": 2.34, "slope_cm-1_per_GPa": 5.2, "kinetic_energy_and_motion": "Co 60%, Se 40%; stretches Co–Se"}, {"frequency_cm-1": 228, "symmetry": "B3u", "allowed_in": "infrared", "gruneisen_parameter": 2.12, "slope_cm-1_per_GPa": 4.9, "kinetic_energy_and_motion": "Co 70%, Se 30%; stretches Co–Se"}, {"frequency_cm-1": 229, "symmetry": "B1g", "allowed_in": "Raman", "gruneisen_parameter": 1.17, "slope_cm-1_per_GPa": 2.7, "kinetic_energy_and_motion": "Se 100%; stretches Se–Se"}, {"frequency_cm-1": 248, "symmetry": "B1u", "allowed_in": "infrared", "gruneisen_parameter": 1.83, "slope_cm-1_per_GPa": 4.6, "kinetic_energy_and_motion": "Co 73%, Se 27%; stretches Co–Se"}, {"frequency_cm-1": 248, "symmetry": "B2u", "allowed_in": "infrared", "gruneisen_parameter": 1.95, "slope_cm-1_per_GPa": 4.9, "kinetic_energy_and_motion": "Co 72%, Se 28%; stretches Co–Se"}], "bulk_modulus_GPa": 99, "percent_change_of_axes_for_1_percent_of_volume": {"a": 0.29, "b": 0.34, "c": 0.38}}, "ground_state": {"method": "r²SCAN", "program": "dft", "energy_above_hull_meV_per_atom": 0, "magnetic_order": "ferromagnetic"}, "notes_on_the_results": {"notes": ["If it's really a metal, free electrons largely hide the infrared lines.", "A separate calculation of its harmonic spectrum, by frozen waves, found no imaginary mode at its own wavevectors."]}, "run_times": {"this_property": ["r²SCAN relaxation in a fixed cell, 6 runs (6 atoms, 840 k-points, spin-polarised): from 12 s (1 step) to 35 s (3 steps) on 16 vCPUs, summing to 2.1 min.", "r²SCAN finite-difference Γ-point phonons with their ground state, 3 runs (6 atoms, 840 k-points, spin-polarised): 4.1 to 4.6 min each on 16 vCPUs (AMD EPYC), summing to 13 min.", "Together these used 4.1 vCPU-hours."]}}